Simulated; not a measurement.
{"formula": "ScMgSn3", "space_group": "Pbcm", "property": "Bader charges", "method": {"name": "r²SCAN, with Bader's analysis of the density", "program": "our DFT code", "known_error": "In our tests on over 100 crystals, our DFT code's and VASP's mean charges of an element differed by 0.01 e in the median, and by about 0.3 e at most, in perchlorates, where our DFT code's match a calculation with all the electrons."}, "notes": ["Sites are numbered by element in the order of the structure's list, and are given only where an element's atoms differ by 0.05 e or more.", "A Bader charge is not an oxidation state: in a salt it's usually smaller, and in an alloy it also counts how the atoms share the space.", "Our own script averages the atoms' charges, and gives any maximum of the density on a bond between two like atoms of a non-metal or metalloid to those atoms.", "Electrons between the atoms, as in an electride, count as an atom's unless the density has a maximum there.", "The values leave out spin–orbit coupling.", "The remaining notes are on the crystal's structure and ground state.", "r²SCAN puts grey tin, the reference for Sn, about 0.1 eV per atom too far below white tin, the metal (against the real difference in Mehl et al., arXiv:2010.07168). So a metal's formation energy can be about 0.1 eV too high for each Sn atom, as our fit to measured intermetallics also finds, with a wide scatter. That changes its energy above the hull only where elemental Sn is a competing phase."], "values": {"mean_charges_e": {"Sc": 1.42, "Mg": 1.49, "Sn": -0.97}, "charges_of_unlike_sites_e": {"Sn1": -0.47, "Sn2": -1.38, "Sn3": -1.06}, "mean_basin_volumes_Å3": {"Sc": 13.1, "Mg": 7.3, "Sn": 32.6}}, "structure": {"cell": {"a": 12.77, "b": 5.999, "c": 6.176}, "sites": [["Sc", "4d", 0.1855, 0.0054, 0.25], ["Mg", "4c", 0.3851, 0.25, 0], ["Sn", "4c", 0.9995, 0.25, 0], ["Sn", "4d", 0.2233, 0.5049, 0.25], ["Sn", "4d", 0.4112, 0.7992, 0.25]], "relaxed_in": "r²SCAN", "starting_structure": "a calculated one from the Alexandria database"}, "ground_state": {"method": "r²SCAN", "program": "our DFT code", "energy_above_hull_meV_per_atom": 69, "magnetic_order": "none"}, "run_times": {"this_property": ["Our DFT code, r²SCAN single point with Bader charges (20 atoms, 196 k-points): 33 s on 16 vCPUs (Intel Xeon)."]}}